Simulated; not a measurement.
{"formula": "NiIr5Ga4", "space_group": "P4/mmm", "property": "relaxed structure and formation energy", "method": {"name": "r²SCAN", "program": "our DFT code", "known_error": "On magnetic metals in our tests, it missed measured formation enthalpies by 0.08 eV per atom and volumes by 2% on average. Its competing phases and elements may have used any of our builds. Put on one zero, their energies agreed within 0.13 meV per atom in nine of ten, but about one magnetic run in fifty ended in another state."}, "notes": ["A learned potential took the relaxation's first steps, and DFT finished it. No distortion of lower symmetry was looked for, except any that an order of spins or orbitals brings, so the crystal may be unstable against one.", "The values with spin–orbit coupling rest on a further run, with no atom moved and the spins started along c. All the others leave it out. In our tests on six compounds, our DFT code and VASP differed by 0.01 eV per atom on average in the coupling's effect on the formation energy.", "The hull is built from a list of measured and predicted phases of these elements, in the same method. Most of those were relaxed by a learned potential and then loosely by DFT, which in a few left the potential's cell as it was.", "In our tests the cohesive energies of 22 transition metals missed by 0.4 eV per atom on average, and a compound carries its elements' errors in proportion.", "The states at the Fermi level are averaged over about 0.1 eV.", "A label such as Ir1 counts that element's sites, in the structure's order.", "The formation energy is relative to ferromagnetic fcc Ni, fcc Ir and α-Ga.", "Our list of phases has no other structure of this formula, so none was compared.", "r²SCAN can give a metal moments that are too large, or that the real one lacks, and can choose the wrong order."], "caution": "Some of these results are doubtful; see the notes after them.", "structure": {"cell": {"a": 3.018, "c": 14.917}, "sites": [["Ni", "1a", 0, 0, 0], ["Ir", "1d", 0.5, 0.5, 0.5], ["Ir", "2h", 0.5, 0.5, 0.0968], ["Ir", "2h", 0.5, 0.5, 0.2986], ["Ga", "2g", 0, 0, 0.1925], ["Ga", "2g", 0, 0, 0.3978]], "relaxed_in": "r²SCAN", "before_relaxation": {"source": "a calculated one from the Alexandria database", "space_group": "P4/mmm", "cell": {"a": 3.048, "c": 15.092}, "sites": [["Ni", "1a", 0, 0, 0], ["Ir", "1d", 0.5, 0.5, 0.5], ["Ir", "2h", 0.5, 0.5, 0.0956], ["Ir", "2h", 0.5, 0.5, 0.2979], ["Ga", "2g", 0, 0, 0.1914], ["Ga", "2g", 0, 0, 0.3974]]}}, "values": {"formation_energy_eV_per_atom": -0.338, "energy_above_hull_meV_per_atom": 30, "cohesive_energy_eV_per_atom": 5.5, "band_gap_eV": 0.0, "states_at_fermi_level_per_eV_per_atom": 0.33, "unenhanced_sommerfeld_coefficient_mJ_per_K2_per_mol_of_atoms": 0.77, "density_g_per_cm3": 15.87, "volume_Å3_per_atom": 13.59, "magnetic_order": "ferromagnetic", "kind_of_order_is_decided_in_this_method": false, "net_moment_μB_per_formula_unit": 1.69, "formation_energy_with_spin_orbit_eV_per_atom": -0.314, "band_gap_with_spin_orbit_eV": 0.0, "states_at_fermi_level_with_spin_orbit_per_eV_per_atom": 0.33, "dimensions_of_bonding": 3, "is_polar": false, "nearest_neighbours_Å": {"Ir–Ga": 2.57, "Ni–Ir": 2.58}, "neighbours": {"Ni": "8 Ir at 2.58 Å, 2 Ga at 2.87 Å and 4 Ni at 3.02 Å", "Ir1": "8 Ga at 2.62 Å and 6 Ir (2 at 3.00 and 4 at 3.02 Å)", "Ir2": "4 Ga at 2.57 Å, 4 Ni at 2.58 Å and 6 Ir (1 at 2.89, 1 at 3.01 and 4 at 3.02 Å)", "Ir3": "8 Ga (4 at 2.60 and 4 at 2.66 Å) and 6 Ir (1 at 3.00, 1 at 3.01 and 4 at 3.02 Å)", "Ga1": "8 Ir (4 at 2.57 and 4 at 2.66 Å), 1 Ni at 2.87 Å and 5 Ga (4 at 3.02 and 1 at 3.06 Å)", "Ga2": "8 Ir (4 at 2.60 and 4 at 2.62 Å) and 6 Ga (4 at 3.02, 1 at 3.05 and 1 at 3.06 Å)"}, "lowest_mixture_of_other_formulas": [{"formula": "NiIr6Ga5", "space_group": "Immm", "share_of_atoms": 0.943, "formation_energy_eV_per_atom": -0.382, "structure_is_from": "Alexandria"}, {"formula": "Ni3Ga", "space_group": "Pm-3m", "share_of_atoms": 0.029, "formation_energy_eV_per_atom": -0.278, "structure_is_from": "the Materials Project"}, {"formula": "Ir", "share_of_atoms": 0.029}], "energy_above_that_mixture_meV_per_atom": 30}, "notes_on_the_results": {"notes": ["The magnetic order is undecided, since the lowest states are too close to rank with confidence."]}, "run_times": {"relaxation_and_ground_state": ["The learned potential PET-OMat, first guess at the structure, which DFT may not use (10 atoms): 8 s on 4 vCPUs (AMD EPYC).", "Our DFT code, r²SCAN single point, 8 runs: from 11 s (10 atoms, 64 k-points, spin-polarised) to 41 s (20 atoms, 128 k-points, spin-polarised, light settings) on 4 vCPUs (AMD EPYC), summing to 3.1 min.", "Our DFT code, r²SCAN single point, 6 runs (spin-polarised): from 10 s (10 atoms, 676 k-points) to 66 s (40 atoms, 64 k-points, light settings) on 16 vCPUs (AMD EPYC), summing to 2.8 min.", "Our DFT code, r²SCAN relaxation (10 atoms, 288 k-points, spin-polarised, 6 steps): 12 s on 16 vCPUs (AMD EPYC).", "Our DFT code, r²SCAN single point with band energies (10 atoms, 676 k-points, bands at 169 k-points, spin-polarised): 23 s on 16 vCPUs (AMD EPYC).", "Our DFT code, r²SCAN single point with density of states (10 atoms, 162 k-points, 1,296-point k-mesh for the density of states, spin-polarised): 15 s on 16 vCPUs (AMD EPYC).", "Our DFT code, r²SCAN+SOC single point with density of states (10 atoms, 162 k-points, 1,296-point k-mesh for the density of states): 41 s on 16 vCPUs (AMD EPYC).", "Together these used 82 vCPU-minutes."]}}